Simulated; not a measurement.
{"formula": "Sc4FeIr", "space_group": "C2/c", "property": "electric field gradients and quadrupole couplings", "method": {"name": "r²SCAN", "program": "dft", "known_error": "These runs use the DFT code's usual PAW data, as the ground state did."}, "notes": ["The gradients are for atoms at rest. Vzz is the tensor's principal value of largest size. A coupling is the size of eQVzz/h, for the isotope's tabulated quadrupole moment Q (Stone, IAEA, INDC(NDS)-0833, 2021). A site's number counts its element's sites in the structure's order.", "Spin–orbit coupling is left out, which can move the gradients at and beside Ir. In our tests it moved some heavy elements' by next to nothing, and Bi's in Bi₂Se₃ by over half.", "The gradients are those of the magnetic state, whose order, uneven filling of the orbitals or slight distortion can give a site a gradient or an asymmetry that the structure's symmetry forbids. Where it makes a site's atoms differ, the largest is given. An NQR line leaves out the hyperfine field of that order, which would split it.", "The remaining notes are on the crystal's structure and ground state.", "r²SCAN puts the magnetic metals Cr, Fe and Co too low in energy beside many of their compounds, so one that has been made can seem unstable, most of all where that element is among its competing phases.", "r²SCAN can give a metal moments that are too large, or that the real one lacks, and can choose the wrong order."], "caution": "Some of these results are doubtful; see the notes after them.", "structure": {"cell": {"a": 8.25, "b": 12.212, "c": 5.511, "beta": 120.49}, "sites": [["Sc", "8f", 0.1294, 0.1784, 0.0971], ["Sc", "8f", 0.1952, 0.4375, 0.2809], ["Fe", "4e", 0, 0.0018, 0.25], ["Ir", "4e", 0, 0.6385, 0.25]], "relaxed_in": "r²SCAN", "starting_structure": "a calculated one from the Alexandria database"}, "values": {"sites": {"Sc1": {"Vzz_1e21_V_per_m2": 2.74, "asymmetry": 0.71, "isotope": "45Sc", "quadrupole_coupling_size_MHz": 14.6, "highest_NQR_line_MHz": 2.95}, "Sc2": {"Vzz_1e21_V_per_m2": -3.08, "asymmetry": 0.87, "isotope": "45Sc", "quadrupole_coupling_size_MHz": 16.4, "highest_NQR_line_MHz": 3.22}, "Fe": {"Vzz_1e21_V_per_m2": -3.89, "asymmetry": 0.08}, "Ir": {"Vzz_1e21_V_per_m2": 12.6, "asymmetry": 0.67, "Vzz_axis": "at 31° to its shortest bond (to Sc)", "isotope": "191Ir", "quadrupole_coupling_size_MHz": 249, "highest_NQR_line_MHz": 133}}}, "ground_state": {"method": "r²SCAN", "program": "dft", "energy_above_hull_meV_per_atom": 137, "magnetic_order": "antiferromagnetic"}, "notes_on_the_results": {"notes": ["By Löwdin's projections in the DFT code, Ir's d orbitals hold 8.21 electrons, and dxy + dx²−y² − (dxz + dyz)/2 − dz² is +0.03, with z along the axis of Vzz. These counts move charge from anions to cations, so they compare only between sites with like neighbours, and to about 0.03 electron. A positive imbalance makes Vzz more positive, but uneven p orbitals, which aren't counted, often outweigh it.", "The gradient at Ir is less sure than the known error says.", "At Sc1, Sc2 and Fe, a coarser mesh of k-points may change the gradient by up to a quarter, or by 0.04 × 10²¹ V/m² where it is small.", "Where the asymmetry is near 1, Vzz's sign and axis say little."]}, "run_times": {"this_property": ["r²SCAN single point with electric field gradients (24 atoms, 432 k-points, spin-polarised): 6.9 min on 16 vCPUs (Intel Xeon).", "r²SCAN single point with electric field gradients on a coarser k-mesh as a check (24 atoms, 216 k-points, spin-polarised): 81 s on 16 vCPUs (Intel Xeon).", "r²SCAN single point, with its SCF unconverged (24 atoms, 192 k-points, spin-polarised): 5.6 min on 16 vCPUs (AMD EPYC).", "r²SCAN single point (24 atoms, 192 k-points, spin-polarised): 15 min on 32 vCPUs (Intel Xeon).", "Together these used 11 vCPU-hours."]}}